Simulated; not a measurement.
{"formula": "Sc2Pd6B", "space_group": "P4/mmm", "property": "relaxed structure and formation energy", "method": {"name": "r²SCAN", "program": "dft", "known_error": "On alloys and other crystals with few anions or none in our tests, it missed measured formation enthalpies by 0.05 eV per atom and volumes by 1.5% on average. Its competing phases and elements may have used any of our builds. Put on one zero, their energies agreed within 0.13 meV per atom in nine of ten, but about one magnetic run in fifty ended in another state."}, "notes": ["A learned potential took the relaxation's first steps, and DFT finished it. No distortion of lower symmetry was looked for, except any that an order of spins or orbitals brings, so the crystal may be unstable against one.", "The hull is built from a list of measured and predicted phases of these elements, in the same method. Most of those were relaxed by a learned potential and then loosely by DFT, which in a few left the potential's cell as it was.", "In our tests the cohesive energies of 22 transition metals missed by 0.4 eV per atom on average, and a compound carries its elements' errors in proportion.", "The states at the Fermi level are averaged over about 0.1 eV.", "A label such as Pd1 counts that element's sites, in the structure's order."], "structure": {"cell": {"a": 4.175, "c": 7.799}, "sites": [["Sc", "2g", 0, 0, 0.2624], ["Pd", "2e", 0, 0.5, 0.5], ["Pd", "2f", 0, 0.5, 0], ["Pd", "2h", 0.5, 0.5, 0.2629], ["B", "1c", 0.5, 0.5, 0]], "relaxed_in": "r²SCAN", "before_relaxation": {"source": "a calculated one, made by putting other elements into a structure from the Materials Project or the Crystallography Open Database and relaxing it with the learned potential PET-OMat", "space_group": "P4/mmm", "cell": {"a": 4.197, "c": 7.885}, "sites": [["Sc", "2g", 0, 0, 0.2624], ["Pd", "2e", 0, 0.5, 0.5], ["Pd", "2f", 0, 0.5, 0], ["Pd", "2h", 0.5, 0.5, 0.2624], ["B", "1c", 0.5, 0.5, 0]]}}, "values": {"formation_energy_eV_per_atom": -0.753, "energy_above_hull_meV_per_atom": 50, "cohesive_energy_eV_per_atom": 5.07, "band_gap_eV": 0.0, "states_at_fermi_level_per_eV_per_atom": 0.46, "unenhanced_sommerfeld_coefficient_mJ_per_K2_per_mol_of_atoms": 1.09, "density_g_per_cm3": 9.03, "volume_Å3_per_atom": 15.11, "magnetic_order": "none", "dimensions_of_bonding": 3, "is_polar": false, "nearest_neighbours_Å": {"Pd–B": 2.05, "Pd–Pd": 2.79, "Sc–Pd": 2.79}, "neighbours": {"Sc": "12 Pd (4 at 2.79, 4 at 2.92 and 4 at 2.95 Å) [cuboctahedron]", "Pd1": "8 Pd (4 at 2.79 and 4 at 2.95 Å) and 4 Sc at 2.79 Å [cuboctahedron]", "Pd2": "2 B at 2.09 Å (180° apart), 4 Sc at 2.92 Å and 8 Pd (4 at 2.93 and 4 at 2.95 Å)", "Pd3": "1 B at 2.05 Å, 8 Pd (4 at 2.79 and 4 at 2.93 Å) and 4 Sc at 2.95 Å", "B": "6 Pd (2 at 2.05 and 4 at 2.09 Å) [BPd₆ octahedron]"}, "shortest_distances_of_other_pairs_Å": {"Sc–Sc": 3.71}, "lowest_mixture_of_other_formulas": [{"formula": "ScPd3", "space_group": "Pm-3m", "share_of_atoms": 0.762, "formation_energy_eV_per_atom": -0.867, "structure_is_from": "the Materials Project"}, {"formula": "Pd2B", "space_group": "Pnnm", "share_of_atoms": 0.143, "formation_energy_eV_per_atom": -0.277, "structure_is_from": "the Materials Project"}, {"formula": "ScB2", "space_group": "P6/mmm", "share_of_atoms": 0.095, "formation_energy_eV_per_atom": -0.903, "structure_is_from": "the Materials Project"}], "energy_above_that_mixture_meV_per_atom": 34}, "notes_on_the_results": {"notes": ["The formation energy is relative to hcp Sc (ferromagnetic in r²SCAN, unlike the real metal; the moments lower that metal by about 40 meV per Sc atom), fcc Pd (ferromagnetic in r²SCAN, unlike the real metal; the moments lower that metal by about 10 meV per Pd atom) and α-rhombohedral B.", "The crystal lies 50 meV per atom above another structure of this formula, one from Alexandria in space group Fm-3m. That structure has a formation energy of −0.802 eV per atom and 15.0 Å³ per atom, and is listed with 9 atoms in its primitive cell. On its own mesh of k-points, that structure's gap is zero in r²SCAN.", "No lower state came from starting with parallel or opposed spins."]}, "run_times": {"relaxation_and_ground_state": ["r²SCAN single point, 11 runs: from 8 s (9 atoms, 216 k-points, light settings) to 40 s (18 atoms, 144 k-points, spin-polarised, light settings) on 4 vCPUs (Intel Xeon), summing to 3.3 min.", "r²SCAN single point, 2 runs (18 atoms, spin-polarised, light settings): 16 s (147 k-points) and 19 s (108 k-points) on 16 vCPUs (Intel Xeon).", "r²SCAN relaxation (9 atoms, 294 k-points, 5 steps): 19 s on 4 vCPUs (Intel Xeon).", "r²SCAN single point with band energies (9 atoms, 384 k-points, bands at 165 k-points): 10 s on 16 vCPUs (Intel Xeon).", "Together these used 26 vCPU-minutes."]}}